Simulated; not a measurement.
{"formula": "NbAs", "space_group": "Pnma", "property": "plasma frequency and Fermi velocity", "method": {"name": "r²SCAN", "program": "The DFT code and BoltzTraP2 26.3.1", "known_error": "In our tests on 28 metals, its plasma frequencies missed the measured ones by 13% in the median and were mostly too high, most of all in the magnets Fe and FeSn, at 1.7 and 2.6 times the measured."}, "notes": ["BoltzTraP2 interpolated the bands from 610 irreducible k-points. The sums over the Fermi surface are at 300 K, without spin–orbit coupling. The plasma frequency is Drude's, unscreened. All electrons are taken to have one mean free path λ, which isn't calculated. Correlations that make electrons heavier are left out."], "structure": {"cell": {"a": 6.3, "b": 3.535, "c": 6.494}, "sites": [["Nb", "4c", 0.0059, 0.25, 0.1863], ["As", "4c", 0.2014, 0.25, 0.5779]], "relaxed_in": "r²SCAN", "starting_structure": "a calculated one from the Alexandria database"}, "values": {"plasma_frequency_eV": 2.85, "rms_fermi_velocity_1e5_m_per_s": 3.97, "resistivity_times_mean_free_path_1e-16_ohm_m2": 25.7, "lowest_plasma_frequency_eV": 2.43, "highest_plasma_frequency_eV": 3.15, "resistivity_times_mean_free_path_along_best_axis_1e-16_ohm_m2": 19.4, "resistivity_times_mean_free_path_along_worst_axis_1e-16_ohm_m2": 37.5}, "ground_state": {"method": "r²SCAN", "program": "dft", "energy_above_hull_meV_per_atom": 69, "magnetic_order": "none"}, "notes_on_the_results": {"notes": ["The plasma frequency is 3.15 eV along b, 2.92 along a and 2.43 along c, with a root mean square of 2.85. On their own k-mesh, these sums have 0.36 states per eV and atom at the Fermi level.", "The resistivity times λ is 19.4 × 10⁻¹⁶ Ω m² along b, 25.8 along a and 37.5 along c, with a harmonic mean of 25.7.", "The remaining notes are on the crystal's structure and ground state.", "The crystal lies 69 meV per atom above another structure of this formula, a measured one (COD 1537320) in space group I4_1md."]}, "run_times": {"this_property": ["r²SCAN single point with band energies (8 atoms, 320 k-points, bands at 99 k-points): 22 s on 4 vCPUs (AMD EPYC).", "r²SCAN single point with band energies, 4 runs (8 atoms, 320 k-points): from 9 s (bands at 252 k-points) to 13 s (bands at 610 k-points) on 16 vCPUs (AMD EPYC), summing to 42 s.", "BoltzTraP2, band interpolation and Boltzmann transport, 3 runs (8 atoms, 6 bands): from 3 s (99 irreducible k-points) to 4 s (610 irreducible k-points) on 4 vCPUs (AMD EPYC), summing to 10 s.", "Together these used 13 vCPU-minutes."]}}